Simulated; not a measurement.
{"formula": "CaPt7Sb2P2", "space_group": "I4/mmm", "property": "orbital make-up of the electronic states", "method": {"name": "r²SCAN, with Löwdin's projections of the states", "program": "our DFT code", "known_error": "In our tests on 61 crystals, our DFT code and VASP agreed within 0.05 eV on a centre and 1 point on a share nine times in ten, but another choice of orbitals often changes a share by 10 to 60% of itself, and typically moves a centre by 0.1 eV, or by 0.3 for an early metal's d and 0.7 for a metal's p."}, "notes": ["Our DFT code projects the states on free atoms' orbitals, made orthogonal by Löwdin's method, and our own script averages over energy, so counts and shares are approximate.", "A shell's centre is the mean energy of the middle 80% of its filled states, over all its element's atoms, and its marks are the means around their 10% and 90% points. Its count includes its share of the bonds, so a formally empty shell has one too.", "Energies are from the Fermi level, and states are counted down to −12 eV, or −17 for Sb 5s, Sb 5p and P 3p. A shell may have gaps between its marks, so its centre is a mean and needn't be a level. Weight in a distant band can pull a mark far out, and the centre too.", "Densities of states are of both spins, and are converged to about 5%, except beside narrow peaks and in dips. Those at the Fermi level are averaged over about 0.1 eV, so beside a steep edge they take in its tail.", "The rest of the states lies in shells that aren't named, such as most elements' outer s, or in no orbital, as between the atoms. Most metals' empty p shells aren't projected on, so their neighbours' counts and shares take in part of that weight.", "The empty d shell of Ca is projected on for the shares, and not for the counts.", "The d shell of Ca is wide enough to take in part of the neighbours' states, so its weight at the Fermi level can be too high.", "These states are calculated without spin–orbit coupling, which would split Pt 5d and Sb 5p."], "values": {"filled_shells": {"Pt 5d": {"electrons_per_atom": 9.0, "centre_eV": -3.54, "lower_mark_eV": -5.9, "upper_mark_eV": -1.6}, "Sb 5s": {"electrons_per_atom": 1.8, "centre_eV": -9.34, "lower_mark_eV": -11.3, "upper_mark_eV": -2.9}, "Sb 5p": {"electrons_per_atom": 3.1, "centre_eV": -3.55, "lower_mark_eV": -6.5, "upper_mark_eV": -0.7}, "P 3p": {"electrons_per_atom": 3.4, "centre_eV": -5.18, "lower_mark_eV": -7.4, "upper_mark_eV": -1.2}}, "states_at_the_fermi_level_per_eV_per_atom": 0.45, "mean_states_per_eV_per_atom_in_ranges_from_the_fermi_level": {"−1.5 to 0 eV": 0.46, "−0.3 to 0 eV": 0.34, "0 to 0.3 eV": 0.39, "0 to 1.5 eV": 0.34}, "shares_at_the_fermi_level_percent": {"Pt 5d": 34, "Sb 5p": 17, "P 3p": 17, "Ca 3d": 6, "Sb 5s": 3, "the rest": 23}, "states_at_the_fermi_level_per_eV_per_atom_of_its_element": {"Ca 3d": 0.34, "Pt 5d": 0.26, "Sb 5s": 0.078, "Sb 5p": 0.46, "P 3p": 0.46}}, "structure": {"cell": {"a": 3.927, "c": 29.393}, "sites": [["Ca", "2a", 0, 0, 0], ["Pt", "2b", 0, 0, 0.5], ["Pt", "4e", 0, 0, 0.303], ["Pt", "8g", 0, 0.5, 0.0756], ["Sb", "4e", 0, 0, 0.2114], ["P", "4e", 0, 0, 0.3815]], "relaxed_in": "r²SCAN", "starting_structure": "a calculated one from the Alexandria database"}, "ground_state": {"method": "r²SCAN", "program": "our DFT code", "energy_above_hull_meV_per_atom": 65, "magnetic_order": "none"}, "notes_on_the_results": {"notes": ["Within 1.5 eV of the Fermi level the density of states, per eV and atom and averaged over about 0.1 eV, is highest (0.85) at the lower end of that range. Within 1.5 eV of the Fermi level it is lowest (0.27) at −0.35 eV."]}, "run_times": {"this_property": ["Our DFT code, r²SCAN single point with density of states, 2 runs (12 atoms, 9×9×9 k-mesh, 17×17×17 k-mesh for the density of states): 46 to 50 s each on 16 vCPUs (AMD EPYC).", "Of these, the runs added for the analysis of the shells (methods run: r²SCAN) used 12 vCPU-minutes.", "Of these, the runs added for the analysis of the Fermi level (methods run: r²SCAN) used 13 vCPU-minutes.", "A calculation may also rest on runs that weren't added for it."]}}